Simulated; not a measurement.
{"formula": "YAuAl3", "space_group": "I4mm", "property": "electric field gradients and quadrupole couplings", "method": {"name": "r²SCAN", "program": "dft", "known_error": "These runs use's own PAW data, which differ from the ground state's."}, "notes": ["The gradients are for atoms at rest. Vzz is the tensor's principal value of largest size. A coupling is the size of eQVzz/h, for the isotope's tabulated quadrupole moment Q (Stone, IAEA, INDC(NDS)-0833, 2021). A site's number counts its element's sites in the structure's order.", "Spin–orbit coupling is left out, which can move the gradients at and beside Au. In our tests it moved some heavy elements' by next to nothing, and Bi's in Bi₂Se₃ by over half."], "caution": "Some of these results are doubtful; see the notes after them.", "structure": {"cell": {"a": 4.183, "c": 11.106}, "sites": [["Y", "2a", 0, 0, 0], ["Au", "2a", 0, 0, 0.371], ["Al", "2a", 0, 0, 0.5913], ["Al", "4b", 0, 0.5, 0.24]], "relaxed_in": "r²SCAN", "starting_structure": "a calculated one, made by putting other elements into a structure from the Materials Project or the Crystallography Open Database and relaxing it with the learned potential PET-OMat"}, "values": {"sites": {"Y": {"Vzz_1e21_V_per_m2": 4.76, "asymmetry": 0.0}, "Au": {"Vzz_1e21_V_per_m2": -4.1, "asymmetry": 0.0, "Vzz_axis": "along c (towards a neighbouring Al)", "isotope": "197Au", "quadrupole_coupling_size_MHz": 54.2, "highest_NQR_line_MHz": 27.1}, "Al1": {"Vzz_1e21_V_per_m2": -1.12, "asymmetry": 0.0, "isotope": "27Al", "quadrupole_coupling_size_MHz": 3.95, "highest_NQR_line_MHz": 1.19}, "Al2": {"Vzz_1e21_V_per_m2": 1.51, "asymmetry": 0.63, "isotope": "27Al", "quadrupole_coupling_size_MHz": 5.36, "highest_NQR_line_MHz": 1.51}}}, "ground_state": {"method": "r²SCAN", "program": "dft", "energy_above_hull_meV_per_atom": 0, "magnetic_order": "none"}, "notes_on_the_results": {"notes": ["By Löwdin's projections in the DFT code, Au's d orbitals hold 9.53 electrons, and dxy + dx²−y² − (dxz + dyz)/2 − dz² is +0.02, with z along the axis of Vzz. These counts move charge from anions to cations, so they compare only between sites with like neighbours, and to about 0.03 electron. A positive imbalance makes Vzz more positive, but uneven p orbitals, which aren't counted, often outweigh it.", "The gradient at Au is less sure than the known error says. Those of linear gold(I) were 11 to 38% too small, and those of square-planar gold(III) up to 1.9 mm/s off, most of all where the measured one is near zero.", "At Y, Al1 and Al2, a coarser mesh of k-points may change the gradient by up to a quarter, or by 0.04 × 10²¹ V/m² where it is small."]}, "run_times": {"this_property": ["r²SCAN single point with electric field gradients (5 atoms, 4,000 k-points): 23 s on 4 vCPUs (Intel Xeon).", "r²SCAN single point with electric field gradients on a coarser k-mesh as a check (5 atoms, 1,944 k-points): 28 s on 4 vCPUs (Intel Xeon).", "r²SCAN single point (5 atoms, 864 k-points): 11 s on 4 vCPUs (AMD EPYC).", "Together these used 4.1 vCPU-minutes."]}}